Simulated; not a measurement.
{"what": "the Ge 2p and Si 2p XPS lines at a defect", "defect": "a vacancy of Ge", "place": "3.5 Å into the Si₀.₅Ge₀.₅ from interface 1, the (001) interface of Si₀.₅Ge₀.₅ under Si", "stack": "Si₀.₅Ge₀.₅ on Si(001)", "series": ["XPS lines: the Ge vacancy in a stack of Si₀.₅Ge₀.₅ on Si(001), by its depth at interface 1, the (001) interface of Si₀.₅Ge₀.₅ under Si"], "model": "The clean cell has 240 atoms and is 12.2 × 12.2 Å in the plane. It repeats 17 Å of Si₀.₅Ge₀.₅ and 16 Å of Si, with no vacuum. The cell is a coherent (001) superlattice of 17 Å of Si₀.₅Ge₀.₅ and 16 Å of Si, with Si's r²SCAN lattice constant in the plane (a = 5.444 Å). The Si₀.₅Ge₀.₅ is compressed by 1.9%. The alloy is quasi-random, with nearly its mean composition in each plane, and its band edges are those of a small cell that was chosen to match larger random ones'. It was built from the ideal lattices, and r²SCAN relaxed its atoms and, with the alloy ordered, its period.", "method": "XPS binding energies by ΔSCF in VASP 6.6.1, with plane waves to 420 eV and PAW potentials, in the screened hybrid HSE06, the meta-GGA r²SCAN and the GGA PBEsol, each self-consistent. A binding energy is the total energy with one core electron taken from one atom, less the ground state's, with the atoms held. The valence electrons relax about the hole. The hole is spherical and has no spin, and the other core electrons are frozen, so there are no multiplets, spin–orbit splittings, satellites or widths. The structures were relaxed beforehand in our DFT code's HSE06. The runs have the one k-point (¼, ¼, ¼). The electron leaves the cell, and the hole's periodic images are removed by this study's own solution of Komsa and Pasquarello's model, with the layers' calculated optical permittivities. That leaves a lone hole at its nearest interface, with the thick layer on each side going on for ever, and with any layer of under 8.5 Å between them as it is. No layer has free carriers. The defect has the lowest form that a search found near its site, from starts that were built by rule or proposed by learned potentials. It's named as it was built, and its bonds show what it became. Only a few of the added and near atoms have a hole. Most near ones were picked for a bond to an added atom or for the largest change of their potential in our DFT code, so they aren't typical. Each charge has the spin that a search for lower electronic states found in our DFT code, and keeps it with the hole. Of the charges that stayed at the defect, those given are up to three that HSE06 has lowest as the Fermi level crosses the gap of Si₀.₅Ge₀.₅, with the one at its top, and the neutral one of a bare O vacancy. None under −4 was tried, and those over +4 only for some impurities and added protons. The defect's own images are removed by that model too, with static permittivities, and its cell is lined up with the clean stack at the far atoms. The PAW files are Ge_d_GW and Si_GW. VASP's warning from BRMIX comes once, as a charged cell's run starts from neutral atoms' densities, and is harmless there. Where mixing didn't settle, a run went on by direct minimisation, and any error from FEXCP is that first try's.", "known_errors": "Against measurements, this study's HSE06 values (r²SCAN's at metals) were off on average by 0.32 eV (28.4%) in 55 shifts of atoms at interfaces or defects (with the right sign in 50 of the 51 of 0.3 eV or more), 0.33 eV (12.1%) in 16 shifts between layers (with the right sign in 16 of the 16 of 0.3 eV or more) and 0.42 eV (42% of a typical shift of 1 eV) in 38 lines counted from another element's or from a metal's Fermi level. Our marks are 25% with nine right signs in ten for each of the first two groups, and 0.5 eV for the third. By those, the first misses. Without GeO₂'s values, whose miss led us to change Ge's PAW file, the first group was 0.29 eV (26.6%) off, and the first misses. 49 more measured values have no calculated one. A measured peak's assignment to a bonding is itself often inferred, and some were measured on another shell, as Ga's and Ge's 3d. Of the shifts in the first two groups, Ge's 5 were 0.70 eV (39%) off, too small; Si's 36 were 0.20 eV (10.8%) off. As a test of the frozen core, HSE06's shifts between gas molecules were set against all-electron ΔSCF in PySCF: Ge 2p was, on average over 4 shifts, 0.04 eV (1%) too large; Si 2p was, on average over 5 shifts, 0.26 eV (12%) too large. In r²SCAN, a cell of twice the area moved six shifts in three clean stacks by up to 0.04 eV (4% of a shift of 1 eV), and a 4 × 4 mesh of k-points by up to 0.01. A shift between two layers includes this model's interface dipole. Its error can only be judged from the band offsets, which have the functional's own error too. In our DFT code's HSE06 its barrier for holes from Si₀.₅Ge₀.₅ into Si, as a mean over its interfaces, is 0.15 eV (42%) over one laboratory's measurement. Over this study's defects the size checks average 0.02, 0.03 and 0.07 eV at charges 0, ±1 and ±2 (about 9, 3 and 6% of the initial-state changes), though far-reaching forms have none. At ±3 and ±4, where few have one, the correction for the defect's images averages 0.4 eV (25%). No higher charge has one, so those are the least sure. ", "notes": ["In HSE06 and PBEsol the hole on Si104 in charge −1 moves the unpaired electrons among the defect's atoms, which is counted in its screening, though sudden photoemission need not do that.", "The Fermi levels given are this cell's. With the changes of HSE06's energies in a cell of twice the area, another charge is the lowest over 12% of the gap.", "An unpaired electron splits the lines of the atoms that it lies on, and the values are of the mean.", "No value is given where the hole pulls an empty level under the filled ones, and draws electrons into it, which sudden photoemission need not do. That is so in r²SCAN for Si104 in charge −1."], "conventions": "A shift is positive where the binding energy is higher, and counts from a layer's mean line in the clean stack: Ge 2p and Si 2p from that of the Si₀.₅Ge₀.₅. A mean line is that of the layer's regular inner atoms, with their mean initial state and the mean screening of up to three of them. A shift's initial-state part is that of the core's Kohn–Sham level in the ground state, and its final-state part is the rest, which comes from how the hole is screened. Each binding energy is calculated as a difference from the same line in a gas, and put on an absolute scale by the measured Si 2p at 107.3 eV in SiH₄ (as given in Ozaki, arXiv:1607.05544, 2016). A shift uses no measured value. The valence edge of Si₀.₅Ge₀.₅ is its bulk's, at the layer's middle in the clean stack, in each functional's own bands, and a crystal's includes spin–orbit coupling. Its distance from this cell's last filled level is our DFT code's, with r²SCAN's for PBEsol. A measurement from the Fermi level is higher by that level's height over the edge. An IAO charge is an atom's charge in our DFT code's intrinsic atomic orbitals, in HSE06, without the hole. Atoms keep their numbers in the clean stack. A depth counts from the plane that divides two layers, which an interface's own atoms can lie on either side of. Interface 1 is the (001) interface of Si₀.₅Ge₀.₅ under Si. Interface 2 is the (001) interface of Si under Si₀.₅Ge₀.₅. Added atoms follow the last. A change is an atom's binding energy with the defect, less its own in the clean stack. Places in Å count from the defect's centre, with z across the layers. A size check is what a cell of twice the area, relaxed again, would add to a line's initial-state part, going by the potential at that atom in our DFT code's HSE06. The values don't include it.", "mean_lines_of_the_clean_stack": [{"line": "Si 2p", "layer": "Si₀.₅Ge₀.₅", "inner_atoms": 40, "of_which_a_hole_counts_in_the_mean": 1, "shift_eV": "the zero", "Si 2p binding energy from the valence edge of Si₀.₅Ge₀.₅, eV": {"HSE06": 99.62, "r²SCAN": 99.75, "PBEsol": 100.04}, "standard_deviation_of_their_initial_state_shifts_in_PBEsol_eV": 0.05, "slope_of_the_layer's_initial_state_shifts_along_z_in_PBEsol_eV_per_nm": 0.0, "part of the line that is screening by the other layers, in the continuum model, eV": 0.0}, {"line": "Ge 2p", "layer": "Si₀.₅Ge₀.₅", "inner_atoms": 40, "of_which_a_hole_counts_in_the_mean": 1, "shift_eV": "the zero", "Ge 2p binding energy from the valence edge of Si₀.₅Ge₀.₅, less that of gaseous GeH₄ from the vacuum, eV": {"HSE06": -7.73, "r²SCAN": -7.6, "PBEsol": -7.36}, "standard_deviation_of_their_initial_state_shifts_in_PBEsol_eV": 0.02, "slope_of_the_layer's_initial_state_shifts_along_z_in_PBEsol_eV_per_nm": 0.0, "part of the line that is screening by the other layers, in the continuum model, eV": 0.0}, {"line": "Si 2p", "layer": "Si", "inner_atoms": 80, "of_which_a_hole_counts_in_the_mean": 1, "shift_eV": {"HSE06": 0.0, "r²SCAN": 0.0, "PBEsol": 0.0}, "Si 2p binding energy from the valence edge of Si₀.₅Ge₀.₅, eV": {"HSE06": 99.62, "r²SCAN": 99.74, "PBEsol": 100.04}, "standard_deviation_of_their_initial_state_shifts_in_PBEsol_eV": 0.01, "slope_of_the_layer's_initial_state_shifts_along_z_in_PBEsol_eV_per_nm": 0.0, "part of the line that is screening by the other layers, in the continuum model, eV": 0.0}], "the_same_atoms_in_the_clean_stack": [{"atom": "Ge84", "place": "4.9 Å into the Si₀.₅Ge₀.₅ from interface 1", "bonds_angstrom": {"Si80": 2.374, "Ge99": 2.423, "Ge74": 2.425, "Ge95": 2.429}, "iao_charge": -0.02, "Ge 2p shift, eV": {"HSE06": 0.0, "r²SCAN": 0.0, "PBEsol": 0.0}, "parts_of_PBEsol's_shift_eV": {"initial_state": 0.01, "final_state": -0.01}}, {"atom": "Si104", "place": "2.1 Å into the Si₀.₅Ge₀.₅ from interface 1", "bonds_angstrom": {"Si94": 2.344, "Si114": 2.347, "Ge99": 2.384, "Ge119": 2.388}, "iao_charge": 0.04, "Si 2p shift, eV": {"HSE06": 0.02, "r²SCAN": 0.02, "PBEsol": 0.02}, "parts_of_PBEsol's_shift_eV": {"initial_state": 0.01, "final_state": 0.01}}, {"atom": "Ge111", "place": "0.7 Å into the Si₀.₅Ge₀.₅ from interface 1", "bonds_angstrom": {"Si109": 2.379, "Si129": 2.389, "Si121": 2.389, "Ge101": 2.428}, "iao_charge": -0.07, "Ge 2p shift, eV": {"HSE06": -0.01, "r²SCAN": -0.01, "PBEsol": -0.01}, "parts_of_PBEsol's_shift_eV": {"initial_state": -0.03, "final_state": 0.02}}], "with_the_defect": [{"charge": "0", "net_spin_moment_mu_B": 0, "Fermi levels at which our DFT code's HSE06 has it lowest of the charges that stayed at the defect, in eV over the valence edge of Si₀.₅Ge₀.₅ where that layer comes nearest, in a gap of 0.73 eV": [0.0, 0.31], "place": "3.5 Å into the Si₀.₅Ge₀.₅ from interface 1", "atoms_with_a_hole": [{"atom": "Ge84", "which": "2.1 Å from the defect's centre", "place": "4.9 Å into the Si₀.₅Ge₀.₅ from interface 1", "bonds_angstrom": {"Si80": 2.398, "Ge74": 2.449, "Ge95": 2.595}, "bond_angles_degrees": [98, 101, 105], "iao_charge": -0.04, "Ge 2p shift, eV": {"HSE06": -0.08, "r²SCAN": -0.21, "PBEsol": -0.23}, "parts_of_PBEsol's_shift_eV": {"initial_state": 0.07, "final_state": -0.3}, "change_eV": {"HSE06": -0.08, "r²SCAN": -0.21, "PBEsol": -0.23}, "parts_of_PBEsol's_change_eV": {"initial_state": 0.05, "final_state": -0.28}, "size_check_eV": -0.01}, {"atom": "Si104", "which": "2.0 Å from the defect's centre", "place": "2.1 Å into the Si₀.₅Ge₀.₅ from interface 1", "bonds_angstrom": {"Si114": 2.364, "Ge119": 2.403, "Si94": 2.493}, "bond_angles_degrees": [98, 101, 105], "iao_charge": 0.01, "Si 2p shift, eV": {"HSE06": 0.1, "r²SCAN": -0.03, "PBEsol": -0.03}, "parts_of_PBEsol's_shift_eV": {"initial_state": 0.35, "final_state": -0.38}, "change_eV": {"HSE06": 0.08, "r²SCAN": -0.05, "PBEsol": -0.05}, "parts_of_PBEsol's_change_eV": {"initial_state": 0.34, "final_state": -0.39}, "size_check_eV": 0.02}, {"atom": "Ge111", "which": "3.8 Å from the defect's centre", "place": "0.7 Å into the Si₀.₅Ge₀.₅ from interface 1", "bonds_angstrom": {"Si129": 2.381, "Si121": 2.401, "Si109": 2.404, "Ge101": 2.427}, "iao_charge": -0.07, "Ge 2p shift, eV": {"HSE06": -0.11, "r²SCAN": -0.13, "PBEsol": -0.14}, "parts_of_PBEsol's_shift_eV": {"initial_state": -0.1, "final_state": -0.04}, "change_eV": {"HSE06": -0.1, "r²SCAN": -0.12, "PBEsol": -0.13}, "parts_of_PBEsol's_change_eV": {"initial_state": -0.07, "final_state": -0.06}, "size_check_eV": -0.01}], "near_atoms_angstrom": {"Si109": [1.35, 0.47, 1.36], "Si104": [-1.39, -0.44, 1.4], "Ge84": [-0.43, 1.37, -1.47], "Ge89": [0.52, -1.41, -1.46], "Si94": [-3.32, -1.17, 0.01], "Si92": [3.35, 1.13, -0.01], "Si91": [1.15, -3.4, -0.05], "Ge95": [-1.21, 3.41, -0.07], "Ge111": [2.38, -1.16, 2.8], "Ge119": [-1.2, -2.4, 2.77], "Ge120": [1.18, 2.38, 2.8], "Si114": [-2.4, 1.19, 2.78], "Si80": [1.24, 2.38, -2.87], "Ge74": [-2.41, 1.18, -2.91], "Ge79": [-1.19, -2.44, -2.88], "Si71": [2.47, -1.2, -2.86], "Si90": [2.97, 3.0, -1.43]}, "PBEsol's initial-state changes of the near atoms' lines, with no hole, eV": {"Si109 2p": 0.41, "Si104 2p": 0.34, "Ge84 2p": 0.05, "Ge89 2p": 0.05, "Si94 2p": 0.3, "Si92 2p": 0.3, "Si91 2p": 0.26, "Ge95 2p": 0.09, "Ge111 2p": -0.07, "Ge119 2p": -0.07, "Ge120 2p": -0.07, "Si114 2p": -0.09, "Si80 2p": -0.09, "Ge74 2p": -0.07, "Ge79 2p": -0.08, "Si71 2p": -0.1, "Si90 2p": 0.02}}, {"charge": "−1", "net_spin_moment_mu_B": 1, "hirshfeld_spins_in_dft's_HSE06": {"Ge84": 0.17, "Ge89": 0.18}, "Fermi levels at which our DFT code's HSE06 has it lowest of the charges that stayed at the defect, in eV over the valence edge of Si₀.₅Ge₀.₅ where that layer comes nearest, in a gap of 0.73 eV": [0.31, 0.41], "place": "3.5 Å into the Si₀.₅Ge₀.₅ from interface 1", "atoms_with_a_hole": [{"atom": "Ge84", "which": "2.0 Å from the defect's centre", "place": "4.8 Å into the Si₀.₅Ge₀.₅ from interface 1", "bonds_angstrom": {"Si80": 2.409, "Ge74": 2.459, "Ge95": 2.534}, "bond_angles_degrees": [98, 100, 102], "iao_charge": -0.14, "Ge 2p shift, eV": {"HSE06": -0.75, "r²SCAN": -0.77, "PBEsol": -0.69}, "parts_of_PBEsol's_shift_eV": {"initial_state": -0.49, "final_state": -0.2}, "change_eV": {"HSE06": -0.75, "r²SCAN": -0.77, "PBEsol": -0.69}, "parts_of_PBEsol's_change_eV": {"initial_state": -0.5, "final_state": -0.19}, "size_check_eV": -0.01}, {"atom": "Si104", "which": "2.0 Å from the defect's centre", "place": "2.1 Å into the Si₀.₅Ge₀.₅ from interface 1", "bonds_angstrom": {"Si114": 2.371, "Ge119": 2.415, "Si94": 2.498}, "bond_angles_degrees": [97, 100, 105], "iao_charge": 0.04, "Si 2p shift, eV": {"HSE06": -0.1, "PBEsol": -0.15}, "parts_of_PBEsol's_shift_eV": {"initial_state": 0.2, "final_state": -0.35}, "change_eV": {"HSE06": -0.12, "PBEsol": -0.17}, "parts_of_PBEsol's_change_eV": {"initial_state": 0.19, "final_state": -0.36}, "size_check_eV": 0.03}, {"atom": "Ge111", "which": "3.8 Å from the defect's centre", "place": "0.7 Å into the Si₀.₅Ge₀.₅ from interface 1", "bonds_angstrom": {"Si129": 2.382, "Si121": 2.407, "Si109": 2.417, "Ge101": 2.433}, "iao_charge": -0.08, "Ge 2p shift, eV": {"HSE06": -0.34, "r²SCAN": -0.34, "PBEsol": -0.32}, "parts_of_PBEsol's_shift_eV": {"initial_state": -0.27, "final_state": -0.05}, "change_eV": {"HSE06": -0.33, "r²SCAN": -0.33, "PBEsol": -0.3}, "parts_of_PBEsol's_change_eV": {"initial_state": -0.24, "final_state": -0.06}, "size_check_eV": 0.0}], "near_atoms_angstrom": {"Si109": [1.29, 0.43, 1.3], "Si104": [-1.35, -0.41, 1.36], "Ge84": [-0.46, 1.45, -1.34], "Ge89": [0.58, -1.48, -1.35], "Si94": [-3.31, -1.13, -0.01], "Si92": [3.33, 1.1, -0.02], "Si91": [1.19, -3.5, -0.07], "Ge95": [-1.26, 3.51, -0.1], "Ge120": [1.16, 2.36, 2.75], "Ge111": [2.36, -1.17, 2.76], "Ge119": [-1.19, -2.39, 2.74], "Si114": [-2.4, 1.2, 2.75], "Si80": [1.18, 2.38, -2.83], "Ge79": [-1.14, -2.44, -2.84], "Ge74": [-2.37, 1.23, -2.87], "Si71": [2.45, -1.25, -2.84], "Si90": [2.96, 2.96, -1.44]}, "PBEsol's initial-state changes of the near atoms' lines, with no hole, eV": {"Si109 2p": 0.29, "Si104 2p": 0.19, "Ge84 2p": -0.5, "Ge89 2p": -0.5, "Si94 2p": 0.11, "Si92 2p": 0.11, "Si91 2p": -0.12, "Ge95 2p": -0.24, "Ge120 2p": -0.24, "Ge111 2p": -0.24, "Ge119 2p": -0.25, "Si114 2p": -0.25, "Si80 2p": -0.33, "Ge79 2p": -0.31, "Ge74 2p": -0.31, "Si71 2p": -0.35, "Si90 2p": -0.19}}, {"charge": "−2", "net_spin_moment_mu_B": 0, "Fermi levels at which our DFT code's HSE06 has it lowest of the charges that stayed at the defect, in eV over the valence edge of Si₀.₅Ge₀.₅ where that layer comes nearest, in a gap of 0.73 eV": [0.42, 0.73], "place": "3.5 Å into the Si₀.₅Ge₀.₅ from interface 1", "new_bonds_angstrom": {"Ge84–Si109": 2.65, "Ge89–Si109": 2.66, "Si104–Si109": 2.63}, "atoms_with_a_hole": [{"atom": "Ge84", "which": "2.1 Å from the defect's centre", "place": "4.6 Å into the Si₀.₅Ge₀.₅ from interface 1", "bonds_angstrom": {"Si80": 2.395, "Ge95": 2.454, "Ge74": 2.507, "Si109": 2.649}, "iao_charge": -0.13, "Ge 2p shift, eV": {"HSE06": -0.87, "r²SCAN": -0.84, "PBEsol": -0.74}, "parts_of_PBEsol's_shift_eV": {"initial_state": -0.64, "final_state": -0.1}, "change_eV": {"HSE06": -0.87, "r²SCAN": -0.85, "PBEsol": -0.74}, "parts_of_PBEsol's_change_eV": {"initial_state": -0.66, "final_state": -0.08}, "size_check_eV": 0.0}, {"atom": "Si104", "which": "2.1 Å from the defect's centre", "place": "2.1 Å into the Si₀.₅Ge₀.₅ from interface 1", "bonds_angstrom": {"Si114": 2.355, "Ge119": 2.399, "Si94": 2.436, "Si109": 2.631}, "iao_charge": -0.04, "Si 2p shift, eV": {"HSE06": -0.72, "r²SCAN": -0.71, "PBEsol": -0.59}, "parts_of_PBEsol's_shift_eV": {"initial_state": -0.41, "final_state": -0.18}, "change_eV": {"HSE06": -0.74, "r²SCAN": -0.73, "PBEsol": -0.61}, "parts_of_PBEsol's_change_eV": {"initial_state": -0.42, "final_state": -0.19}, "size_check_eV": 0.03}, {"atom": "Ge111", "which": "3.5 Å from the defect's centre", "place": "0.9 Å into the Si₀.₅Ge₀.₅ from interface 1", "bonds_angstrom": {"Si129": 2.403, "Ge101": 2.444, "Si121": 2.461, "Si109": 2.657}, "iao_charge": -0.16, "Ge 2p shift, eV": {"HSE06": -0.89, "r²SCAN": -0.87, "PBEsol": -0.76}, "parts_of_PBEsol's_shift_eV": {"initial_state": -0.68, "final_state": -0.08}, "change_eV": {"HSE06": -0.88, "r²SCAN": -0.86, "PBEsol": -0.75}, "parts_of_PBEsol's_change_eV": {"initial_state": -0.65, "final_state": -0.1}, "size_check_eV": 0.01}], "near_atoms_angstrom": {"Si109": [0.93, 0.31, 0.68], "Si104": [-1.48, -0.46, 1.38], "Ge84": [-0.35, 1.69, -1.19], "Ge89": [0.77, -1.59, -1.18], "Si92": [3.32, 1.07, -0.08], "Ge120": [1.1, 2.18, 2.54], "Ge111": [2.22, -1.06, 2.55], "Si94": [-3.39, -1.15, 0.04], "Ge79": [-1.07, -2.37, -2.71], "Ge74": [-2.27, 1.23, -2.74], "Si91": [1.25, -3.64, -0.03], "Ge119": [-1.23, -2.41, 2.75], "Ge95": [-1.28, 3.66, -0.07], "Si114": [-2.46, 1.19, 2.75], "Si80": [1.23, 2.44, -2.82], "Si71": [2.51, -1.26, -2.8], "Si83": [-2.94, -2.98, -1.35]}, "PBEsol's initial-state changes of the near atoms' lines, with no hole, eV": {"Si109 2p": 0.4, "Si104 2p": -0.42, "Ge84 2p": -0.66, "Ge89 2p": -0.65, "Si92 2p": -0.36, "Ge120 2p": -0.62, "Ge111 2p": -0.65, "Si94 2p": -0.19, "Ge79 2p": -0.34, "Ge74 2p": -0.34, "Si91 2p": -0.46, "Ge119 2p": -0.49, "Ge95 2p": -0.47, "Si114 2p": -0.5, "Si80 2p": -0.53, "Si71 2p": -0.51, "Si83 2p": -0.34}}], "agreement_of_the_functionals_on_the_changes": {"margin": 0.1, "all methods": {"on_each_atom's_sign": {"agree": 6, "disagree": 0, "too_close_to_tell": 3}, "on_each_pair's_order": {"agree": 27, "disagree": 0, "too_close_to_tell": 9}}, "PBEsol against HSE06": {"on_each_atom's_sign": {"agree": 6, "disagree": 0, "too_close_to_tell": 3}, "on_each_pair's_order": {"agree": 27, "disagree": 0, "too_close_to_tell": 9}, "mean_difference": 0.0133, "mean_absolute_difference_as_percent_of_the_mean_size": 21.3, "mean_absolute_difference_in_changes_between_atoms_as_percent_of_their_mean_size": 28.9}, "r²SCAN against HSE06": {"on_each_atom's_sign": {"agree": 5, "disagree": 0, "too_close_to_tell": 3}, "on_each_pair's_order": {"agree": 22, "disagree": 0, "too_close_to_tell": 6}, "mean_difference": -0.0312, "mean_absolute_difference_as_percent_of_the_mean_size": 9.1, "mean_absolute_difference_in_changes_between_atoms_as_percent_of_their_mean_size": 14.7}}, "median minutes for one hole on 32 CPUs, with each functional starting from the last one's orbitals": {"PBEsol": 5.3, "r²SCAN": 8.6, "HSE06": 43.8}, "run_times": ["single points of the ground state in VASP, in PBEsol, then r²SCAN, then HSE06, 4 runs (239 to 240 atoms): 3,783 to 9,673 s each on 32 vCPUs (AMD EPYC).", "single points with a core hole in VASP, in PBEsol, then r²SCAN, then HSE06, 15 runs (239 to 240 atoms): 2,412 to 7,735 s each on 32 vCPUs (AMD EPYC, Intel Xeon).", "single points with a core hole in VASP, in PBEsol, then r²SCAN (239 atoms): 2,470 s on 32 vCPUs (Intel Xeon)."]}